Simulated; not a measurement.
{"formula": "Ra2Mg(BO3)2", "space_group": "R-3m", "property": "band gap under pressure", "method": {"name": "r²SCAN, from cells of slightly less and more volume with the shape and atoms relaxed, at 0 K", "program": "dft", "known_error": "In our tests of r²SCAN on nine mostly stiff crystals without moments, the gap's dE/d ln V was on average 1.0 eV from the measured one and its dE/dP 7 meV per GPa, though a soft crystal's error per GPa can be many times that."}, "notes": ["The slopes leave out spin–orbit coupling, which can change them.", "The remaining notes are on the crystal's structure and ground state.", "Nearly all the compounds of Ra from which the hull is built are copies of like elements' compounds, so a missing competing phase is likelier than usual.", "The gap in r²SCAN is typically 20 to 30% too narrow, by our tests."], "values": {"gap_slope_with_pressure_meV_per_GPa": 112, "gap_slope_with_log_volume_eV": -8.79, "least_direct_gap_slope_with_log_volume_eV": -8.79, "hydrostatic_bulk_modulus_GPa": 78.8}, "structure": {"cell": {"a": 5.435, "c": 17.055}, "sites": [["Ra", "6c", 0, 0, 0.2244], ["Mg", "3a", 0, 0, 0], ["B", "6c", 0, 0, 0.4071], ["O", "18h", 0.1476, 0.8524, 0.5937]], "relaxed_in": "r²SCAN", "starting_structure": "a calculated one, made by putting other elements into a structure from the Materials Project or the Crystallography Open Database, with its cell estimated from like compounds, by learned potentials and a fit to DFT's volumes"}, "ground_state": {"method": "r²SCAN", "program": "dft", "energy_above_hull_meV_per_atom": 0, "band_gap_eV": 5.12, "band_gap_with_spin_orbit_eV": 5.13, "magnetic_order": "none"}, "notes_on_the_results": {"notes": ["With 2% less and more volume (steps of 0.02 in ln V), and the shape and atoms relaxed, the pressure changes by +1.68 and −1.47 GPa, which is a bulk modulus of 78.8 GPa. Each 1% of volume changes a by 0.15% and c by 0.71%.", "The r²SCAN gap changes by +177 meV when squeezed and by −175 meV when stretched, so dE/d ln V is −8.79 eV and dE/dP is 111.6 meV per GPa.", "The gap stays direct, so the least direct gap has nearly the same slope."]}, "run_times": {"this_property": ["r²SCAN relaxation in a fixed cell, 5 runs (11 atoms, 320 k-points): from 18 s (6 steps) to 75 s (7 steps) on 16 vCPUs (Intel Xeon), summing to 2.9 min.", "r²SCAN single point with band energies, 3 runs (11 atoms, 108 k-points, bands at 38 k-points): 11 to 15 s each on 4 vCPUs (Intel Xeon), summing to 38 s.", "Together these used 49 vCPU-minutes."]}}